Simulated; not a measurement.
{"formula": "TiPO4", "space_group": "Cmcm", "property": "relaxed structure and formation energy", "method": {"name": "r²SCAN+U (U = 1.4 eV on Ti)", "program": "dft", "known_error": "On oxides and halides with a U in our tests, it missed measured formation enthalpies by 0.03 eV per atom and volumes by 1% on average. Its competing phases and elements may have used any of our builds. Put on one zero, their energies agreed within 0.13 meV per atom in nine of ten, but about one magnetic run in fifty ended in another state."}, "notes": ["The hull is built from a list of measured and predicted phases of these elements, in the same method. Most of those were relaxed by a learned potential and then loosely by DFT, which in a few left the potential's cell as it was.", "The energies of the metals with a U, and of O₂, F₂ and Cl₂, each have a shift that is fitted to measured formation enthalpies.", "A label such as O1 counts that element's sites, in the structure's order.", "The formation energy is relative to Ti's fitted energy, black P (measured enthalpies usually start from red P or else from white P, which lies higher) and O₂'s fitted energy.", "In our tests on six oxides and oxyhalides of Ti or V with one d electron, the gap in r²SCAN with a U was 0.1 to 0.7 eV too narrow in three, but about 0.8 too wide in the three whose measured gaps are only 0.1 to 0.2 eV.", "r²SCAN+U can choose the wrong magnetic order, or give one to a crystal that really has none.", "A U can give moments to a compound with one d electron that really has none, as it does the metal SrVO₃, and VO₂, whose ions really pair."], "caution": "Some of these results are doubtful; see the notes after them.", "values": {"formation_energy_eV_per_atom": -2.883, "energy_above_hull_meV_per_atom": 0, "band_gap_eV": 2.1, "gap_is_direct": false, "least_direct_gap_eV": 2.3, "density_g_per_cm3": 3.5, "volume_Å3_per_atom": 11.28, "magnetic_order": "antiferromagnetic", "kind_of_order_is_decided_in_this_method": true, "net_moment_μB_per_formula_unit": 0.0, "dimensions_of_bonding": 3, "is_polar": false, "nearest_neighbours_Å": {"P–O": 1.52, "Ti–O": 1.95}, "neighbours": {"Ti": "6 O (2 at 1.95 and 4 at 2.14 Å) [TiO₆ octahedron, angles 80 to 100°]", "P": "4 O (2 at 1.52 and 2 at 1.56 Å)", "O1": "1 P at 1.52 Å and 1 Ti at 1.95 Å (P–O–Ti 134°)", "O2": "1 P at 1.56 Å and 2 Ti at 2.14 Å"}, "shortest_distances_of_other_pairs_Å": {"Ti–Ti": 3.22}, "lowest_mixture_of_other_formulas": [{"formula": "Ti4O3(PO4)3", "space_group": "Cc", "share_of_atoms": 0.611, "formation_energy_eV_per_atom": -2.935, "structure_is_from": "the Materials Project"}, {"formula": "Ti2O(PO4)2", "space_group": "C2/m", "share_of_atoms": 0.361, "formation_energy_eV_per_atom": -2.893, "structure_is_by_analogy": true}, {"formula": "P", "share_of_atoms": 0.028}], "energy_above_that_mixture_meV_per_atom": -45}, "measured": ["Measured at an unlisted temperature: a = 5.298 Å, b = 7.911 Å and c = 6.347 Å (Glaum and Gruehn, Zeitschrift für Kristallographie 198, 41, 1992; COD 8103856). The relaxed volume is 1.8% larger. In the measured cell, the relaxed fractional coordinates put every atom within 0.03 Å of its measured place.", "The measured highest Raman-active phonon that isn't an LO mode is 1138 cm⁻¹, the highest of the Raman-active modes, at room temperature, by Raman scattering, on a single crystal (Wulferding et al., arXiv:1311.6538, 2013).", "Measured: volume 11.09 Å³/atom (diffraction)."], "structure": {"cell": {"a": 5.304, "b": 7.935, "c": 6.434}, "sites": [["Ti", "4a", 0, 0, 0], ["P", "4c", 0, 0.3495, 0.25], ["O", "8f", 0, 0.2423, 0.0541], ["O", "8g", 0.2411, 0.4615, 0.25]], "relaxed_in": "r²SCAN+U (U = 1.4 eV on Ti)", "before_relaxation": {"source": "a calculated one from the Open Quantum Materials Database", "space_group": "P2_1/m", "cell": {"a": 5.742, "b": 5.497, "c": 7.89, "beta": 90.75}, "sites": [["Ti", "2e", 0.0164, 0.25, 0.245], ["Ti", "2e", 0.4834, 0.25, 0.2447], ["P", "2e", 0.2501, 0.25, 0.8891], ["P", "2e", 0.7514, 0.25, 0.5978], ["O", "2e", 0.0313, 0.25, 0.9981], ["O", "2e", 0.4728, 0.25, 0.9979], ["O", "2e", 0.5287, 0.25, 0.4923], ["O", "2e", 0.9717, 0.25, 0.494], ["O", "4f", 0.2488, 0.0149, 0.7773], ["O", "4f", 0.2494, 0.5227, 0.2818]]}}, "notes_on_the_results": {"notes": ["DFT reaches this structure both by itself and after a learned potential has taken the relaxation's first steps. No distortion of lower symmetry was looked for, except any that an order of spins or orbitals brings, so the crystal may be unstable against one.", "The crystal's relaxation began in space group P2_1/m with 24 atoms in the primitive cell, and ended within 0.03 Å of the higher symmetry of space group Cmcm.", "Through its 6 O, Ti shares edges with 2 Ti, and corners with 6 P. Through its 4 O, P shares corners with 6 Ti.", "Another structure of this formula, one from the Materials Project in space group Pnma, lies 36 meV per atom above the crystal.", "Occupations of the d shells' natural orbitals, out of 1 for each spin, with U = 1.4 eV on Ti: Ti, majority 0.98, 0.23, 0.17, 0.11, 0.10 and minority 0.21, 0.16, 0.10, 0.09, 0.05.", "The electrons with a U may settle in several states, and this is the lowest that a search found in this cell.", "The band gap is indirect, from a point near k = (0.46, 0, 0.5) to the zone-boundary point k = (0, 1, 0). The least direct gap lies at a point near k = (0.54, 0, 0.5). Here k is in the reciprocal axes of the conventional cell."]}, "run_times": {"relaxation_and_ground_state": ["The learned potential PET-MAD, first guess at the structure, which DFT may not use (24 atoms): 17 s on 4 vCPUs (Intel Xeon).", "r²SCAN+U single point, 14 runs (24 atoms): from 8 s (36 k-points, light settings) to 25 s (36 k-points, spin-polarised, light settings) on 4 vCPUs (AMD EPYC), summing to 4.3 min.", "r²SCAN+U single point, 18 runs (spin-polarised): from 11 s (12 atoms, 320 k-points) to 36 s (48 atoms, 72 k-points) on 16 vCPUs, summing to 5.7 min.", "r²SCAN+U search for the lowest filling of the orbitals, 3 runs (24 atoms, 12 k-points, spin-polarised, light settings): 16 s to 2.8 min each on 4 vCPUs (AMD EPYC), summing to 5.8 min.", "r²SCAN+U relaxation, 7 runs (spin-polarised): from 8 s (24 atoms, 24 k-points, 2 steps) to 49 s (24 atoms, 72 k-points, 11 steps) on 16 vCPUs, summing to 2.9 min.", "r²SCAN+U single point (24 atoms, 36 k-points, spin-polarised): 4.0 min on 4 vCPUs (AMD EPYC).", "r²SCAN+U single point with band energies, 2 runs (12 atoms, 320 k-points, spin-polarised): 14 s (bands at 15 k-points) and 21 s (bands at 113 k-points) on 16 vCPUs (AMD EPYC).", "Together these used 3.4 vCPU-hours."]}}